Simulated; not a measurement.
{"formula": "Sr2CuAu4Ge3", "space_group": "P-4m2", "property": "Mössbauer parameters", "of": {"nucleus": "197Au"}, "method": {"name": "r²SCAN", "program": "dft", "known_error": "Those of linear gold(I) were 11 to 38% too small, and those of square-planar gold(III) up to 1.9 mm/s off, most of all where the measured one is near zero."}, "notes": ["Spin–orbit coupling is left out, which can move the gradients at and beside Au. In our tests it moved some heavy elements' by next to nothing, and Bi's in Bi₂Se₃ by over half.", "The line was fitted to shifts from −1.47 to +2.45 mm/s, so one outside that range may be further off."], "caution": "Some of these results are doubtful; see the notes after them.", "values": {"sites": {"Au1": {"isomer_shift_mm_per_s": null, "quadrupole_splitting_mm_per_s": -0.12, "Vzz_1e21_V_per_m2": -1.12, "asymmetry": 0, "Vzz_axis": "along c"}, "Au2": {"isomer_shift_mm_per_s": null, "quadrupole_splitting_mm_per_s": -0.19, "Vzz_1e21_V_per_m2": -1.77, "asymmetry": 0, "Vzz_axis": "along c"}, "Au3": {"isomer_shift_mm_per_s": null, "quadrupole_splitting_mm_per_s": 1.91, "Vzz_1e21_V_per_m2": 17.5, "asymmetry": 0.43, "Vzz_axis": "at right angles to c"}}}, "structure": {"cell": {"a": 4.502, "c": 10.364}, "sites": [["Sr", "2g", 0, 0.5, 0.2474], ["Cu", "1a", 0, 0, 0], ["Au", "1c", 0.5, 0.5, 0.5], ["Au", "1d", 0, 0, 0.5], ["Au", "2g", 0, 0.5, 0.8791], ["Ge", "1b", 0.5, 0.5, 0], ["Ge", "2g", 0, 0.5, 0.6334]], "relaxed_in": "r²SCAN", "starting_structure": "a calculated one from the Alexandria database"}, "ground_state": {"method": "r²SCAN", "program": "dft", "energy_above_hull_meV_per_atom": 18, "magnetic_order": "none"}, "notes_on_the_results": {"notes": ["The parameters are for atoms at rest. Velocities are for the γ ray of 77.3 keV. The splitting has the sign of eQVzz, for the ground level's tabulated quadrupole moment Q of +547 mb (Stone, IAEA, INDC(NDS)-0833, 2021). A site's number counts its element's sites in the structure's order.", "At Au1 the isomer shift comes out as +2.41 mm/s.", "At Au1, a coarser mesh of k-points changes the quadrupole splitting by 0.01 mm/s.", "At Au2 the isomer shift comes out as +2.33 mm/s.", "At Au3 the isomer shift comes out as +4.32 mm/s.", "By Löwdin's projections in the DFT code, Au1's d orbitals hold 9.61 electrons, and dxy + dx²−y² − (dxz + dyz)/2 − dz² is +0.01, with z along the axis of Vzz; Au2's d orbitals hold 9.61 electrons, and dxy + dx²−y² − (dxz + dyz)/2 − dz² is +0.02, with z along the axis of Vzz; Au3's d orbitals hold 9.59 electrons, and dxy + dx²−y² − (dxz + dyz)/2 − dz² is −0.05, with z along the axis of Vzz. These counts move charge from anions to cations, so they compare only between sites with like neighbours, and to about 0.03 electron. A positive imbalance makes Vzz more positive, but uneven p orbitals, which aren't counted, often outweigh it.", "The isomer shift is against a source in Pt, from the density at the nucleus by a straight line that is fitted to the measured shifts of 12 sites. It misses those by nearly a fifth of their range, so the shift isn't given as a value."]}, "run_times": {"this_property": ["r²SCAN single point with electric field gradients (10 atoms, 1,960 k-points): 3.0 min on 4 vCPUs (Intel Xeon).", "r²SCAN single point with electric field gradients on a coarser k-mesh as a check (10 atoms, 864 k-points): 53 s on 4 vCPUs (Intel Xeon).", "r²SCAN single point (10 atoms, 432 k-points): 52 s on 4 vCPUs (AMD EPYC).", "Together these used 19 vCPU-minutes."]}}